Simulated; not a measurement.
{"step": "Ru(acac)2(CO)2* → Ru(acac)(CO)2* + acac*", "covered_by": "NH*, 10 in the cell, or 5.9 a nm²", "abbreviations": {"acac": "acetylacetonate, C5H7O2"}, "face": "Ru(10-15)", "about": "Part of a network of reactions for the thermal atomic layer deposition of Ru on itself. The slab was cut from the crystal at rev-vdW-DF2's lattice (a = 2.711, c = 4.276 Å), and is 7.2 Å thick, with its lowest 50% of atoms held. It has narrow (0001) terraces, between steps of both close-packed sorts. In rev-vdW-DF2's tests of this slab with Cl, CO and an adatom, a finer k-mesh than the energies' moved an energy of adsorption by up to 0.01 eV (0.6%), a wider cell (where the site was the same) by 0.01 eV (0.6%), and more held layers by 0.13 eV (7.0%), where the percentages are of those energies' mean size.", "method": "Plane-wave PAW DFT in our DFT code. rev-vdW-DF2 made the structures and vibrations, from starts that learned potentials proposed, and r²SCAN+rVV10, optB88-vdW and RPBE are single points on those structures. optB88-vdW is close kin to rev-vdW-DF2, so their agreement shows little. RPBE has no dispersion, so it binds large fragments too weakly, to the slab and to each other. A star marks what is adsorbed. Energies are electronic, with no zero-point energy unless they say so. PET-MAD ran with D3 dispersion. The slab is Ru100, with its lowest 50 atoms held, in a cell of 1.69 nm² by 27.5 Å, with a dipole correction. Its k-mesh is 2×2 shifted for structures and 2×2 shifted for energies, which are extrapolated from a Gaussian smearing of 0.2 eV. Each energy had a search for lower electronic states. rev-vdW-DF2's also tested for a magnet, and the other methods have spin only where it found one. In a bond or a structure the slab's atoms are marked (s) and the layer's (l), and z is from the slab's highest atom under the layer alone. Atoms count as bonded within 1.22 times the sum of their covalent radii plus 0.1 Å, and hollows of different stacking aren't told apart. Wavenumbers are with the slab held still, so by the reduced mass the stretch of a bond to one of its atoms is too low, by up to about half where that atom is much the lighter. The layer is held still too, so the stretch of a heavy atom's bond to one of its light atoms can be several times too low. The layer's copies are spectators, and whatever the equation names is added to them. Every structure has that same count, which stay whole on the slab but are arranged anew, and its energy is taken against the layer alone, as its own search arranged it, which needn't be the lowest way. What is added can squeeze the spectators into the rest of a small cell, which can cost more than on a wide face at this coverage. Only a metal atom that is added, bare or in a complex, may bond to spectators, and not if one of its ligands is their like. Any other bond to one counts as another species, and so as another step. Whether such a layer would form, or last at a process's temperature, isn't tested here. Each reactant and product is at its lowest found, in a cell of its own with the whole layer. But Ru(acac)2(CO)2* was sought by landing the free molecule, so a lower form may lie behind a barrier. A path may pass through such a form, and the values still count from the given one.", "the_layer_alone_in_rev-vdW-DF2": {"copies_by_their_bonds": {"N to 3 Ru": 8, "N to 4 Ru": 2}}, "search": "The learned potential PET-MAD began 64 scans, tried tops in 192 further arrangements of the spectators, and refined the lowest. A further search put DFT's top on the clean face among the spectators. DFT tried only the lowest few paths, and a lower one may exist. Moves between sites, of the spectators too, are taken to be faster than the step.", "known_errors": ["Against 15 barriers of small molecules on Ru, Rh, Ir and NiAl, derived from measurements (three are those of functionals that match molecular beams, one of them RPBE), the mean absolute error was 0.41 eV (46% of the mean size) in rev-vdW-DF2, 0.50 (55%) in r²SCAN+rVV10, 0.35 (39%) in optB88-vdW and 0.16 (18%) in RPBE. On average rev-vdW-DF2 put the 7 from the gas 0.56 eV (77%) too low, the 5 splittings on the surface 0.29 eV (31%) too low and the 3 recombinations 0.28 eV (22%) too high. In rev-vdW-DF2, 29 differences between them of over 0.2 eV (0.87 on average) were 58% off, and 86% had the right sign. So rev-vdW-DF2 missed our pass mark (0.2 eV and 25%, with differences under 50% off and 85% right in sign). RPBE met it. Trends between faces are barely tested. No measured case had a halogen, a precursor or a large ligand, or was on Mo or a silicide.", "In all 26 whole reactions that were checked against tabulated enthalpies (of metal halides, carbonyls and RuO₄), all four methods put the way from the gaseous precursor to the film too far uphill, by a mean 1.6 to 1.9 eV a molecule (47% to 57% of the mean size). Their spread doesn't show this error, and how it's shared among the steps is unknown.", "That check is of clean faces. Among spectators only two values were checked, water's binding among O on Ru and CO's barrier to burning among O on Rh (with 0.44 of a layer, against the measured 0.5), and the mean absolute error was 0.18 eV (20% of the mean size) in rev-vdW-DF2, 0.33 (37%) in r²SCAN+rVV10, 0.18 (21%) in optB88-vdW and 0.27 (30%) in RPBE. These are too few for a pass.", "A lower arrangement may exist. A fragment that is no step's reactant has seldom had such a start.", "Of 161 random states and tops on covered faces, a search twice as long from another seed found one lower by over 0.1 eV for 29 (18%), by 1.12 eV at most, and only a higher one for 25. It found one for 1 of the 2 that had none.", "In 14 random cases with no spin in the narrower cells, VASP's r²SCAN+rVV10 gave the saddles' heights over their two ends within 0.008 eV of this program's on average (1.0% of their mean size), and 0.04 eV at worst."], "outcome": "The top is a saddle that was converged on DFT's forces, with a negative curvature along its mode. DFT relaxations from its two sides gave the structures before and after it. Those could stop at 0.05 eV/Å, so either may be a shelf and no true minimum. It's the highest point of a path of several stages, not all of which DFT followed. The reactants are still whole on both sides of this saddle, so it only changes how they're bound. A further search went on from there towards the products, and its top lies 0.77 eV lower in rev-vdW-DF2.", "top_above_the_reactants_eV": {"covered": {"rev-vdW-DF2": 1.69, "r²SCAN+rVV10": 1.88, "optB88-vdW": 1.57, "RPBE": 1.09, "range": "0.79 eV, 51% of their mean size (0.31 eV without RPBE)"}, "clean": {"rev-vdW-DF2": 0.28, "r²SCAN+rVV10": 0.12, "optB88-vdW": 0.22, "RPBE": 0.6}}, "top_above_the_free_molecule_eV": {"covered": {"rev-vdW-DF2": -0.54, "r²SCAN+rVV10": -0.93, "optB88-vdW": -0.81, "RPBE": 1.55, "range": "2.48 eV, 259% of their mean size (0.39 eV without RPBE)", "signs": "differ, but only by RPBE's"}, "clean": {"rev-vdW-DF2": -3.34, "r²SCAN+rVV10": -4.15, "optB88-vdW": -3.31, "RPBE": 0.25}}, "rise_of_the_top_from_the_clean_face_eV": {"rev-vdW-DF2": 2.8, "r²SCAN+rVV10": 3.22, "optB88-vdW": 2.5, "RPBE": 1.3, "range": "1.92 eV, 78% of their mean size (0.72 eV without RPBE)", "signs": "agree"}, "entrance": "PET-MAD pressed the molecule through the layer onto the slab and lifted it off in several ways, and DFT relaxed only the highest point of the lowest one or two, with the height of its centre held and springs that keep its bonds from stretching far, which can raise it. A point whose layer then moved by over 0.8 Å is passed over, so the easiest way in may be lower. It lay 2.8 Å from the slab, and at -0.38 eV against the free molecule in rev-vdW-DF2. So no clear barrier over the gas was seen, but the potential may hide one further in.", "rates": {"about": "By transition-state theory, at kT/h over the highest in free energy of the top and the two sides, with no tunnelling, diffusion or count of equivalent paths. Where two fragments meet, a constant is per site, and is to be multiplied by both coverages. The adsorbate's atoms vibrate harmonically on a rigid slab, with imaginary modes and those under 50 cm⁻¹ raised to that, which understates the entropy of what is loosely bound. They leave out the layer's own vibrations and the entropy of its arrangements. The products apart have no energy here, so no rise to them is counted.", "°C": [200, 300, 400], "forward": {"rev-vdW-DF2_zero_point_change_to_the_top_eV": -0.09, "rev-vdW-DF2_prefactor_over_the_top_at_300_°C_per_s": "5.6e+14", "log10_rate_constant_per_s": {"rev-vdW-DF2": [-2.5, 0.6, 2.8], "r²SCAN+rVV10": [-4.4, -1.0, 1.5], "optB88-vdW": [-1.1, 1.8, 3.8], "RPBE": [4.0, 6.0, 7.4], "range": [8.4, 7.0, 5.9], "range_without_RPBE": [3.3, 2.8, 2.3]}}, "from_the_gas": {"about": "Of an ideal gas that is trapped at every collision, and then either leaves or takes this step, on 15 sites a nm². It assumes a free way to where the path begins, which may be a ready hole in the layer, so the real chance may be orders of magnitude lower.", "collisions_per_site_and_s_at_10_Pa": [4300.0, 3900.0, 3600.0], "log10_chance_per_collision_if_the_way_in_is_free": {"rev-vdW-DF2": [-0.2, -0.7, -1.3], "r²SCAN+rVV10": [0.0, 0.0, 0.0], "optB88-vdW": [0.0, 0.0, -0.1], "RPBE": [-21.9, -19.0, -17.0], "range": [21.9, 19.0, 17.0], "range_without_RPBE": [0.2, 0.7, 1.3]}}}, "in_rev-vdW-DF2": {"apart": {"Ru(acac)2(CO)2*": "Ru to 1 Ru; C to 1 Ru (×2); O to 1 Ru (×2)"}, "along_the_path": {"before": {"eV_against_the_top_on_the_structures_mesh": -0.7, "parting_Ru1–O21_Å": 2.11, "bonded": "Ru to 2 Ru; O to 1 Ru (×2); C to 2 Ru"}, "top": {"eV_against_the_top_on_the_structures_mesh": 0.0, "parting_Ru1–O21_Å": 2.09, "bonded": "Ru to 2 Ru; O to 1 Ru (×2); C to 2 Ru"}, "after": {"eV_against_the_top_on_the_structures_mesh": -0.53, "parting_Ru1–O21_Å": 2.11, "bonded": "Ru to 2 Ru; C to 1 Ru"}}, "at_the_top": {"bonds_to_the_slab_Å": {"Ru1–Ru(s)": [2.57, 2.84], "O29–Ru(s)": [2.22], "C32–Ru(s)": [2.0, 2.53], "O33–Ru(s)": [2.33]}, "own_bonds_Å": {"C2–C6": 1.52, "C6–O7": 1.25, "C6–C8": 1.44, "C8–C10": 1.38, "C10–C11": 1.51, "Ru1–O15": 2.09, "C10–O15": 1.3, "C16–C20": 1.51, "Ru1–O21": 2.09, "C20–O21": 1.28, "C20–C22": 1.41, "C22–C24": 1.41, "C24–C25": 1.51, "C24–O29": 1.29, "Ru1–C30": 1.82, "C30–O31": 1.17, "Ru1–C32": 1.99, "C32–O33": 1.22}, "bader_charge_e": -1.05, "bader_charges_e": {"Ru1": 0.98, "C2": -0.01, "C6": 0.9, "O7": -1.11, "C8": -0.06, "C10": 0.71, "C11": 0.01, "O15": -1.11, "C16": 0.01, "C20": 0.76, "O21": -1.11, "C22": -0.05, "C24": 0.77, "C25": -0.0, "O29": -1.13, "C30": 0.89, "O31": -1.15, "C32": 0.6, "O33": -1.11}, "work_function_eV": {"the_layer_alone": 3.76, "with_it": 4.27}, "wavenumbers_cm-1": "115i 18 25 38 42 45 52 65 75 83 89 94 100 103 113 126 134 140 150 156 177 179 183 206 209 245 251 267 287 360 374 388 392 408 410 438 494 513 523 530 544 546 564 612 620 644 648 755 782 894 906 907 918 984 989 993 997 998 1005 1009 1012 1166 1185 1205 1229 1317 1318 1336 1342 1358 1386 1402 1410 1414 1417 1418 1427 1429 1438 1493 1504 1512 1578 1603 1865 2899 2919 2931 2946 2955 2979 2998 3006 3025 3029 3045 3048 3087 3089", "to_the_nearest_spectators_Å": ["H28–H(l) 2.14", "O31–H(l) 2.17", "O21–H(l) 2.25"], "structure_Å": "Ru1 0.00 0.00 2.27; C2 1.71 -3.38 5.56; H3 2.69 -2.95 5.77; H4 1.27 -3.79 6.49; H5 1.82 -4.21 4.85; C6 0.81 -2.32 4.94; O7 1.34 -1.29 4.48; C8 -0.60 -2.62 4.89; H9 -0.92 -3.57 5.33; C10 -1.56 -1.85 4.26; C11 -2.99 -2.32 4.16; H12 -3.23 -2.50 3.10; H13 -3.67 -1.53 4.53; H14 -3.16 -3.24 4.73; O15 -1.34 -0.69 3.71; C16 -0.52 2.84 5.46; H17 0.38 3.45 5.30; H18 -0.24 2.03 6.15; H19 -1.30 3.45 5.93; C20 -0.96 2.22 4.16; O21 -0.01 1.72 3.47; C22 -2.32 2.26 3.81; H23 -2.97 2.79 4.50; C24 -2.96 1.70 2.69; C25 -4.44 1.94 2.55; H26 -4.77 2.84 3.08; H27 -4.72 2.02 1.49; H28 -5.00 1.08 2.97; O29 -2.41 0.96 1.79; C30 1.81 0.11 2.10; O31 2.98 0.09 2.17; C32 0.14 -1.87 1.61; O33 0.22 -3.04 1.95; Ru(s) -1.08 1.49 0.10; Ru(s) 0.07 -0.90 -0.14; Ru(s) 1.42 -3.31 -0.03; H(l) -4.76 -0.51 1.56; H(l) 4.75 0.12 0.91; H(l) -0.49 3.37 2.01"}}, "notes": ["On the clean face, the reactants are still whole on both sides of the saddle, so it only changes how they're bound.", "The two faces' tops are bound in unlike ways, so their difference includes a change of path.", "In RPBE the reactant lies above the free molecule at this structure, so barriers and rates from that state mean little there."], "doubts": ["Some of these results are doubtful; see the notes after them."], "notes_on_the_results": {"doubts": ["In rev-vdW-DF2 1 of 5 starts of Ru(acac)2(CO)2* on the clean face didn't stay as they were. The lowest of those became Ru(acac)2(CO)* + CO*, 0.40 eV below the given state, which may be short-lived."]}, "run_times": ["a search for a fragment's layers with the learned potential PET-MAD (170 atoms): 4,888 s on 16 vCPUs (AMD EPYC).", "anneals by molecular dynamics, and relaxations with a learned potential, and not DFT (120 atoms): 128 s on one shared H100.", "relaxations with a learned potential, and not DFT (120 atoms): 1 s on one shared H100.", "rev-vdW-DF2 relaxation of a slab in our DFT code, 5 runs (120 atoms): 234 to 548 s each on 16 vCPUs (AMD EPYC, Intel Xeon).", "rev-vdW-DF2 single point on a slab in our DFT code, with a search for lower electronic states, 4 runs (120 to 153 atoms): 82 to 1,838 s each on 16 vCPUs (AMD EPYC, Intel Xeon).", "a search for a fragment's poses with the learned potential PET-MAD (133 atoms): 3,093 s on 16 vCPUs (AMD EPYC).", "a search for a step's saddles with the learned potential PET-MAD, 4 runs (133 to 153 atoms): 2,156 to 7,785 s each on 16 vCPUs (AMD EPYC, Intel Xeon).", "a search for a fragment's poses among spectators with the learned potential PET-MAD (153 atoms): 2,351 s on 16 vCPUs (Intel Xeon).", "rev-vdW-DF2 search for a saddle and its ends in our DFT code, with the learned potential PET-MAD choosing the steps, 3 runs (153 atoms): 5,653 to 15,482 s each on 16 vCPUs (AMD EPYC, Intel Xeon).", "r²SCAN+rVV10 single point on a slab in our DFT code, with a search for lower electronic states, 2 runs (120 to 153 atoms): 334 to 751 s each on 16 vCPUs (AMD EPYC, Intel Xeon).", "optB88-vdW single point on a slab in our DFT code, with a search for lower electronic states, 2 runs (120 to 153 atoms): 61 to 222 s each on 16 vCPUs (AMD EPYC, Intel Xeon).", "RPBE single point on a slab in our DFT code, with a search for lower electronic states, 2 runs (120 to 153 atoms): 97 to 353 s each on 16 vCPUs (AMD EPYC, Intel Xeon).", "rev-vdW-DF2 relaxation of a held top in our DFT code, with the learned potential PET-MAD choosing the steps (153 atoms): 592 s on 16 vCPUs (Intel Xeon).", "rev-vdW-DF2 force constants of an adsorbate by finite differences in our DFT code, 6 runs (153 atoms): 1,969 to 6,262 s each on 16 vCPUs (Intel Xeon)."]}